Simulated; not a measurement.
{"formula": "Ba4CaH10", "space_group": "R-3m", "property": "spin–orbit splittings at the band edges", "method": {"name": "r²SCAN with spin–orbit coupling", "program": "dft", "known_error": "In our tests on 11 semiconductors with no atom heavier than tellurium, r²SCAN's split-off energies were typically 5% under the measured ones (in Carrier and Wei, arXiv:cond-mat/0403409), while its gaps are usually too narrow, and its spin splittings have had only one test against measurement (Sakano et al., arXiv:1205.3005)."}, "notes": ["The bands, and so the gap, were made self-consistent with spin–orbit coupling, with no atom moved.", "The crystal has an inversion, which with time reversal keeps every level twofold, so no band's spins are split.", "Coordinates of k are in the reciprocal axes of the conventional cell."], "structure": {"cell": {"a": 4.374, "c": 53.047}, "sites": [["Ba", "6c", 0, 0, 0.2016], ["Ba", "6c", 0, 0, 0.395], ["Ca", "3a", 0, 0, 0], ["H", "6c", 0, 0, 0.0434], ["H", "6c", 0, 0, 0.1499], ["H", "6c", 0, 0, 0.2536], ["H", "6c", 0, 0, 0.3447], ["H", "6c", 0, 0, 0.4471]], "relaxed_in": "r²SCAN", "starting_structure": "a calculated one from the Alexandria database"}, "values": {"r²SCAN_gap_without_the_coupling_eV": 1.08, "r²SCAN_gap_with_the_coupling_eV": 1.08, "valence_top_at": "Γ", "conduction_bottom_at": "zone-boundary point k = (0, 0.5, 1)", "valence_spin_splitting_meV": 0, "valence_spin_splitting_coefficient_α_eV_Å": 0, "conduction_spin_splitting_meV": 0, "conduction_spin_splitting_coefficient_α_eV_Å": 0}, "ground_state": {"method": "r²SCAN", "program": "dft", "energy_above_hull_meV_per_atom": 66, "magnetic_order": "none"}, "notes_on_the_results": {"notes": ["Without the coupling, neither edge is a threefold level that lies clear of the other bands, so no split-off energy is given.", "The remaining notes are on the crystal's structure and ground state.", "At its size, the gap in r²SCAN is typically 20 to 40% too narrow, by our tests, and can be under half the real one."]}, "run_times": {"this_property": ["r²SCAN+SOC single point with band energies (15 atoms, 49 k-points, with a search for the band edges over many further k-points): 7 s on 16 vCPUs (AMD EPYC)."]}}